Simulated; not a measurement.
{"formula": "Bi2AsS2", "space_group": "C2/m", "property": "point defect", "of": {"defect": "Br on S's site", "site": ["S", "4i", 0.4737, 0, 0.7634]}, "method": {"name": "r²SCAN+rVV10 supercell at one k-point, searched from several starting structures in PBEsol, corrected for its size, and set against HSE06's band edges", "program": "VASP 6.6.1, with our DFT code for the band edges and the permittivity, and pydefect 0.10.1 for the correction", "known_error": "Twenty donors' levels were 0.15 eV from measured ones on average, but the seven deeper than 0.1 eV were 0.4 off and the worst 1.4; formation energies were 0.5 eV off for Schottky and Frenkel pairs, nearly all in halides, and a like calculation of neutral oxygen vacancies was 0.8 eV off."}, "notes": ["Only the nearest neighbours are listed, so longer bonds may be left out.", "The remaining notes are on the crystal's structure and ground state.", "Without spin–orbit coupling, the gap in r²SCAN+rVV10 of a compound of Pb, Bi or Po can be far wider than the real one, as it is in PbTe and Bi₂Te₃.", "With spin–orbit coupling a gap in r²SCAN+rVV10 is usually too narrow, so it needn't be nearer the real one than the gap without."], "caution": "Some of these results are doubtful; see the notes after them.", "structure": {"cell": {"a": 10.841, "b": 4.057, "c": 12.699, "beta": 112.94}, "sites": [["Bi", "4i", 0.087, 0, 0.3975], ["Bi", "4i", 0.2736, 0, 0.8331], ["As", "4i", 0.1152, 0, 0.0088], ["S", "4i", 0.3317, 0, 0.4211], ["S", "4i", 0.4737, 0, 0.7634]], "relaxed_in": "r²SCAN+rVV10", "starting_structure": "a calculated one, made by putting other elements into a structure from the Materials Project or the Crystallography Open Database and relaxing it with the learned potential PET-OMat"}, "values": {"host_band_gap_eV": 0.68, "stable_charges": [1, 0], "transition_levels": [{"charges": "+1/0", "above_valence_band_eV": 0.67, "below_conduction_band_eV": 0.0, "kind": "shallow donor"}], "formation_energy_with_fermi_level_at_valence_band_top_eV": {"+1": -0.07, "0": 0.6}, "formation_energy_with_fermi_level_in_mid_gap_eV": 0.27, "growth_for_these_energies": {"favours_the_defect": "most", "chemical_potentials_from_elements_at_0_K_eV": {"Br": -1.18, "S": -0.69}, "in_equilibrium_with": ["the phases into which the crystal would decompose, in its place", "elemental As", "solid BiAs (structure by analogy)", "solid Bi₂S₃ from the Materials Project", "solid BiSBr from the Materials Project"]}}, "ground_state": {"method": "r²SCAN+rVV10", "program": "our DFT code", "energy_above_hull_meV_per_atom": 15, "magnetic_order": "none"}, "notes_on_the_results": {"notes": ["Charges from +1 to −1 were calculated, in a supercell of 50 atoms whose images lie 10.8 Å apart. There, at one mean-value k-point, away from Γ, VASP relaxed twelve defect structures with PBEsol, and then, with r²SCAN+rVV10, the best at each charge that the defect held. A relaxation stops, often at its first step in the second functional, once it is predicted to gain under 4 meV more in the first or 8 meV in the second, and that gain is counted. One that runs out of steps may have up to 50 meV left. The size correction (after Kumagai and Oba) uses a static permittivity of 17 to 65 by axis, from our DFT code's perturbation theory with r²SCAN. That functional gives this crystal a direct gap of only 0.53 eV, so the permittivity is a rough one, from a coarse k-mesh that avoids the points of high symmetry. Of two sites it is on the one that is lowest at a charge of +1, by 0.13 eV in PBEsol. Its other charges were started only there, and on another site its levels may differ.", "Aligned by the mean electrostatic potential, HSE06's valence-band top lies 0.13 eV below r²SCAN+rVV10's, and its conduction-band bottom 0.12 eV above r²SCAN+rVV10's, whose gap is 0.42 eV with the supercell's settings. Spin–orbit coupling is left out, and may narrow that gap by up to about 1 eV. Unless it is said below, a deep level stays put while those edges move, so its depth changes by that edge's shift.", "The level (+1/0) is shallow: no deeper state of its electron was found by a search that began in PBEsol, and a hydrogen-like model with a calculated band mass of 0.28 free-electron masses binds it by under 0.01 eV.", "At a charge of +1, it has 5 Bi at 3.02 to 3.66 Å and 2 As at 3.47 Å, where S had 5 Bi at 2.64 to 3.64 Å and 2 As at 3.53 Å.", "These energies put the crystal 15 meV per atom above its competing phases of other formulas, which is within the functional's error, so it is taken as level with them, which narrows the chemical potentials' range or fixes them.", "At a charge of −1 the extra electrons spread widely from each of the search's usual starting structures that settled in PBEsol, whose conduction band lies too low. So four distorted starting structures were relaxed again at a k-point where that band lies 0.60 eV higher. The lowest structure that kept those electrons localised was relaxed in r²SCAN+rVV10 at the usual k-point, and kept them there too.", "With the Fermi level at the valence-band top, the formation energy is 2.18 eV at a charge of −1. By these runs that charge is never stable, and in a larger cell the defect may not keep it.", "Br₂ is taken as no richer than at 1000 K and 1 bar, and all else is at 0 K. With the Fermi level less than 0.07 eV above the valence-band top its energy is below zero, so it would form until it had pushed the Fermi level back."]}, "run_times": {"this_property": ["Our DFT code, r²SCAN single point, 2 runs (10 atoms): 8 s (36 k-points) and 12 s (180 k-points) on 4 vCPUs (Intel Xeon).", "Our DFT code, r²SCAN single point with band energies, 3 runs (10 atoms): from 14 s (100 k-points, bands at 4 k-points) to 22 s (108 k-points, bands at 39 k-points) on 4 vCPUs, summing to 58 s.", "Our DFT code, HSE06 single point with band energies (10 atoms, 100 k-points, bands at 5 k-points): 4.3 min on 16 vCPUs (AMD EPYC).", "Our DFT code, r²SCAN DFPT permittivity and Born charges with their ground state (10 atoms, 40 k-points): 2.0 min on 16 vCPUs (AMD EPYC).", "Our DFT code, r²SCAN DFPT Γ-point phonons with their ground state (10 atoms, 40 k-points): 7.0 min on 16 vCPUs (AMD EPYC).", "pydefect, finite-size charge corrections, 12 runs: 2 s each on 4 vCPUs, summing to 24 s.", "Its runs, timed or not, include those on the perfect crystal, and any on an element, but not those behind its hull of competing phases."]}}